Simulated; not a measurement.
{"formula": "Ag4GaTe5", "space_group": "I4/m", "property": "optical response and colour of a metal", "method": {"name": "r²SCAN+rVV10", "program": "dft", "known_error": "In our tests on 21 metals, its reflectance near 633 nm missed the measured one by 4 percentage points in the median, but by 19 to 28 in copper, TiN and AuAl₂, and in an earlier test by 38 in VN."}, "notes": ["The spectrum is that of independent particles, without local fields or spin–orbit coupling. The free electrons' damping isn't calculated, but taken as 0.1 eV. The transitions between bands are smeared by 0.1 eV, and their lifetimes, which would smooth peaks and dips, are left out.", "A reflectance is a flat surface's at normal incidence, and the colour is that of its mirror reflection in daylight. They and ε are means over polarisations. The film is free-standing and has that mean ε, and the sunlight is AM1.5G. The sphere is far smaller than the wavelength, and a value for a range is a mean over photon energy. The dip is the lowest clear local minimum from 390 to 750 nm, and its place is only rough.", "r²SCAN+rVV10 puts the filled d bands of Ag too high, so any transitions from them begin too low, in a true metal by some tenths of an eV.", "The lowest plasmon is taken as the first energy at which ε₁ rises through zero with an ε₂ under 2, or under 5 if that zero is sharp. The strongest peak of energy loss can lie far higher. Over 8 eV ε₁ often grazes zero, so the plasmon can be many eV wide, and another zero could have counted. Its energy hasn't been tested against measurement."], "structure": {"cell": {"a": 9.184, "c": 5.768}, "sites": [["Ag", "8h", 0.2048, 0.3968, 0], ["Ga", "2a", 0, 0, 0], ["Te", "2b", 0, 0, 0.5], ["Te", "8h", 0.0874, 0.7064, 0]], "relaxed_in": "r²SCAN+rVV10", "starting_structure": "a calculated one from the Alexandria database"}, "values": {"unscreened_plasma_energy_of_free_electrons_eV": 4.58, "least_unscreened_plasma_energy_over_polarisations_eV": 4.38, "polarisation_of_plasmon_and_onset": "along c", "lowest_plasmon_eV": 15.0, "interband_onset_eV": null, "reflectance_percent": {"450 nm": 39, "550 nm": 36, "633 nm": 40, "650 nm": 44}, "permittivity_at_633_nm": {"ε1": -1.1, "ε2": 7.2}, "dip_in_reflectance": {"wavelength_nm": 420, "reflectance_percent": 31}, "interband_ε2": {"0.5 eV": 92, "0.75 eV": 45, "1 eV": 22, "1.25 eV": 12, "1.5 eV": 7.7, "2 eV": 7.0, "3 eV": 7.5, "5 eV": 6.6}, "plasmonic_quality_−ε1/ε2_at_633_nm": 0.15, "colour_CIELAB": {"L*": 68, "a*": -1, "b*": -2, "C*": 2}, "sunlight_absorbed_by_an_opaque_piece_percent": 40, "daylight_through_a_10_nm_film_percent": 44, "width_of_hyperbolic_range_eV": 0.0, "absorption_of_a_small_sphere_in_water_um2_per_um3": {"400 to 700 nm": 23, "700 to 1350 nm": 8.3}, "mean_interband_ε2_from_800_to_2500_nm": 30}, "ground_state": {"method": "r²SCAN+rVV10", "program": "dft", "energy_above_hull_meV_per_atom": 74, "magnetic_order": "none"}, "notes_on_the_results": {"notes": ["The free electrons' plasma energy is 4.58 eV (4.4 across c and 4.9 along c). The plasmon is given for light polarised along c, where the crystal conducts best. That polarisation's ε₁ first rises through zero at 2.04 eV, but with an ε₂ of 6.1 that is too damped to count as a plasmon. The lowest zero that is sharp, or has little loss, is the plasmon at 15.00 eV.", "Up to 8 eV, the mean ε₂ of the transitions between bands has local peaks of 12 at 2.5 eV, 14 at 3.8 eV and 4.8 at 7.4 eV. For light polarised along c, the ε₂ of the transitions between bands is already over 1 at 0.3 eV, the lowest energy that is looked at, so no onset is given. A clear window, in which it stays under 1 just above the plasmon, is looked for only where the plasmon lies under 5 eV.", "Between 0.5 and 5 eV, a small sphere of it in water absorbs with its most prominent peak at 1.88 eV, where its cross-section for each volume is 28 μm² per μm³ and ε is −3.0 + 6.2i for the polarisation that absorbs most. By 5 eV that cross-section has risen further, to 81. The sphere's plasmon needs ε₁ near −3.5 and a small ε₂.", "From 2.49 eV to 2.78 eV, ε₁ is negative for one polarisation and positive for another, and that is the widest of several such stretches. But to count as hyperbolic it has to be larger in size than ε₂ in both, and no such range is 0.05 eV wide. Within that stretch it comes nearest at 2.64 eV, where ε is −1.1 + 9.7i across c and 1.4 + 10i along c."]}, "run_times": {"this_property": ["r²SCAN+rVV10 single point with independent-particle optics (10 atoms, 256 k-points, 128-point k-mesh for the optics, 155 bands, k·p interpolation between the k-points): 2.1 min on 4 vCPUs (Intel Xeon)."]}}